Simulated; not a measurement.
{"formula": "RbAg2VS4", "space_group": "Ama2", "property": "orbital make-up of the electronic states", "method": {"name": "r²SCAN+rVV10, with Löwdin's projections of the states", "program": "our DFT code", "known_error": "In our tests on 61 crystals, our DFT code and VASP agreed within 0.05 eV on a centre and 1 point on a share nine times in ten, but another choice of orbitals often changes a share by 10 to 60% of itself, and typically moves a centre by 0.1 eV, or by 0.3 for an early metal's d and 0.7 for a metal's p."}, "notes": ["Our DFT code projects the states on free atoms' orbitals, made orthogonal by Löwdin's method, and our own script averages over energy, so counts and shares are approximate.", "A shell's centre is the mean energy of the middle 80% of its filled states, over all its element's atoms, and its marks are the means around their 10% and 90% points. Its count includes its share of the bonds, so a formally empty shell has one too.", "Energies are from the valence-band top, and states are counted down to −12 eV, or −17 for Rb 4p, V 3d and S 3p. A shell may have gaps between its marks, so its centre is a mean and needn't be a level. Weight in a distant band can pull a mark far out, and the centre too.", "The shares of the highest filled and the lowest empty state are means over any states that are degenerate with them. Those within 0.3 eV can differ, since a flatter band nearby can outweigh that state.", "The rest of the states lies in shells that aren't named, such as most elements' outer s, or in no orbital, as between the atoms. Most metals' empty p shells aren't projected on, so their neighbours' counts and shares take in part of that weight.", "These states are calculated without spin–orbit coupling, which would split Rb 4p.", "The remaining notes are on the crystal's structure and ground state.", "r²SCAN+rVV10 puts Cu's and Ag's filled d levels too high, so such a compound's gap is typically 0.6 to 1.1 eV too narrow, and can close."], "structure": {"cell": {"a": 7.495, "b": 18.667, "c": 5.805}, "sites": [["Rb", "4b", 0.25, 0.1765, 0], ["Ag", "4a", 0, 0, 0.3367], ["Ag", "4b", 0.25, 0.3827, 0.2524], ["V", "4b", 0.25, 0.3822, 0.752], ["S", "4b", 0.25, 0.2867, 0.5465], ["S", "4b", 0.25, 0.4813, 0.5405], ["S", "8c", 0.0055, 0.3744, 0.9632]], "relaxed_in": "r²SCAN+rVV10", "starting_structure": "a calculated one from the Open Quantum Materials Database"}, "values": {"filled_shells": {"Rb 4p": {"electrons_per_atom": 6.0, "centre_eV": -10.88, "lower_mark_eV": -10.9, "upper_mark_eV": -10.8}, "Ag 4d": {"electrons_per_atom": 9.7, "centre_eV": -3.94, "lower_mark_eV": -5.2, "upper_mark_eV": -1.8}, "V 3d": {"electrons_per_atom": 3.8, "centre_eV": -3.02, "lower_mark_eV": null, "upper_mark_eV": -1.8}, "S 3p": {"electrons_per_atom": 4.7, "centre_eV": -2.92, "lower_mark_eV": -5.1, "upper_mark_eV": -0.7}}, "shares_within_0.3_eV_of_the_valence_band_top_percent": {"S 3p": 71, "Ag 4d": 24, "V 3d": 2, "the rest": 3}, "shares_within_0.3_eV_of_the_conduction_band_bottom_percent": {"V 3d": 68, "S 3p": 23, "Ag 4d": 3, "the rest": 5}, "shares_of_the_highest_filled_state_percent": {"S 3p": 71, "Ag 4d": 25, "V 3d": 2, "the rest": 3}, "shares_of_the_lowest_empty_state_percent": {"V 3d": 73, "S 3p": 20, "Ag 4d": 3, "the rest": 4}}, "ground_state": {"method": "r²SCAN+rVV10", "program": "our DFT code", "energy_above_hull_meV_per_atom": 13, "magnetic_order": "none"}, "notes_on_the_results": {"notes": ["Part of V 3d lies far down, among the s bands, which pull its lower mark down to −6.6 eV, so that isn't given as a value.", "The highest energy at which Rb 4p holds most of the states is −10.77 eV, and the next band begins 5.10 eV above that."]}, "run_times": {"this_property": ["Our DFT code, r²SCAN+rVV10 single point with density of states (16 atoms, 100 k-points, 800-point k-mesh for the density of states): 94 s on 16 vCPUs (Intel Xeon)."]}}